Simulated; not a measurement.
{"formula": "Y5CoTe4", "space_group": "I4/m", "property": "magnetic ordering temperature, exchange couplings and magnons", "method": {"name": "r²SCAN linear response, with a classical Monte Carlo", "program": "The DFT code and UppASD 6.0.2", "known_error": "On insulators it came within a fifth of the measured ordering temperature for 10 of 16 in our first test, but within a quarter for only 3 of 11 in a second, where it gave 0.5 to 5 times the measured one."}, "notes": ["These values belong to the calculated collinear order, which may well not be the real one, and another order would have others.", "The spins are turned slightly, with all the electrons free to relax, and the energy is mapped on E = −Σ J e·e over pairs of unit vectors, so a positive J favours parallel spins.", "The response is on a k-mesh of 75 points, with 212 empty bands and a smearing of 0.05 eV.", "The model leaves out anisotropy, which can hold a collinear order against a small gain.", "The Curie–Weiss temperature is much rougher than an ordering temperature, and can have the wrong sign where couplings compete.", "A coupling's neighbours are the number of such pairs that an atom of its first site has, on average.", "With the same couplings, quantum spins S would have mean-field and Curie–Weiss temperatures (S + 1)/S times as large as these classical ones.", "An element's sites are numbered as they come in the structure.", "The values leave out spin–orbit coupling.", "The remaining notes are on the crystal's structure and ground state.", "r²SCAN+rVV10 can choose the wrong magnetic order, or give one to a crystal that really has none."], "caution": "Some of these results are doubtful; see the notes after them.", "structure": {"cell": {"a": 9.651, "c": 6.088}, "sites": [["Y", "2a", 0, 0, 0], ["Y", "8h", 0.2475, 0.4113, 0], ["Co", "2b", 0, 0, 0.5], ["Te", "8h", 0.0902, 0.6911, 0]], "relaxed_in": "r²SCAN+rVV10", "starting_structure": "a calculated one from the Alexandria database"}, "values": {"neel_temperature_K": null, "mean_field_temperature_K": null, "curie_weiss_temperature_K": -314, "model_keeps_the_order": false, "magnon_bandwidth_meV": null, "mean_spins_with_what_they_induce_μB": {"Co": 0.69}, "chief_couplings": [{"pair": "Co–Co", "distance_Å": 6.09, "neighbours": 2, "spins": "opposed", "J_meV": -35.7}, {"pair": "Co–Co", "distance_Å": 7.47, "neighbours": 8, "spins": "half opposed", "J_meV": {"from": -1.0, "to": -0.5}}, {"pair": "Co–Co", "distance_Å": 9.65, "neighbours": 4, "spins": "half opposed", "J_meV": -1.7}]}, "ground_state": {"method": "r²SCAN+rVV10", "program": "dft", "energy_above_hull_meV_per_atom": 41, "magnetic_order": "antiferromagnetic"}, "notes_on_the_results": {"notes": ["In this calculation it is an insulator, with a gap of 0.31 eV. That is judged on a k-mesh, between whose points so narrow a gap may close. The moment on Y2 (0.16 μB) counts as induced, and not as a spin.", "All of one atom's couplings add up to: Co +73.3 meV. In such a sum each counts as positive where it favours this order. The model fades them out between 7 and 14 Å, and each sum is of the faded ones, though the chief couplings are given whole. In the model, parallel spins lie 76 meV per spin above this order, with the structure held.", "Cooled in UppASD, the model ends in a spiral or canted state, 2.6 meV per spin below this order. That gain is 6.6% of the cooled state's energy. In that state the Co–Co pairs at 7.47 Å that are opposed in this order have a mean cosine of 0.00, and the Co–Co pairs at 9.65 Å that are parallel in this order have a mean cosine of −1.00.", "In a classical Monte Carlo (UppASD) the cooled state orders at 101 K, against 295 K in mean field. Since that state isn't the collinear order that was calculated, neither of its temperatures is given as a value.", "The remaining notes are on the crystal's structure and ground state.", "The ground state's band edges weren't searched for again with spin–orbit coupling, so its gap with that may be too wide.", "Calculated moments can open a gap as narrow as this crystal's in one that is really a metal, as r²SCAN's do in TaSe₂, though a real gap may also be wider."]}, "run_times": {"this_property": ["r²SCAN single point (20 atoms, 36 k-points, spin-polarised, light settings): 20 s on 16 vCPUs (AMD EPYC).", "r²SCAN single point with exchange couplings (20 atoms, 75 k-points, spin-polarised): 7.2 min on 32 vCPUs (AMD EPYC).", "UppASD, classical Heisenberg Monte Carlo temperature scan with the model's ground state (2 spins and 36 couplings per cell, supercells of some thousands of spins): 48 s on 16 vCPUs (AMD EPYC).", "Together these used 4.2 vCPU-hours."]}}